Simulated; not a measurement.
{"formula": "KCeTe2", "space_group": "R-3m", "property": "altermagnetism and spin splitting", "method": {"name": "r²SCAN+rVV10", "program": "dft", "known_error": "Its classing of a given order agreed with a second analysis for all 137 antiferromagnets in our tests, so it is as sure as the calculated order and structure."}, "notes": ["These values belong to the calculated collinear order, which may well not be the real one, and another order would have others.", "The values leave out spin–orbit coupling.", "The remaining notes are on the crystal's structure and ground state.", "r²SCAN leaves the 4f electron of trivalent Ce at the Fermi level, which can make an insulator a metal. A partly filled 4f shell has several states in r²SCAN, and a calculation can end in one that is up to 0.1 eV per atom above the lowest.", "r²SCAN+rVV10 can choose the wrong magnetic order, or give one to a crystal that really has none."], "caution": "The crystal's structure or ground state is in some doubt; see the notes after the results.", "structure": {"cell": {"a": 4.645, "c": 24.211}, "sites": [["K", "3a", 0, 0, 0], ["Ce", "3b", 0, 0, 0.5], ["Te", "6c", 0, 0, 0.2395]], "relaxed_in": "r²SCAN+rVV10", "starting_structure": "a calculated one from the Open Quantum Materials Database"}, "values": {"is_altermagnet": false, "largest_spin_moment_within_a_sphere_μB": 1.04}, "ground_state": {"method": "r²SCAN+rVV10", "program": "dft", "energy_above_hull_meV_per_atom": 0, "magnetic_order": "antiferromagnetic"}, "notes_on_the_results": {"notes": ["In the calculated order, spins are opposed in 2/3 of the Ce–Ce pairs at 4.65 Å. The real crystal's pattern can be another.", "It isn't an altermagnet, since a translation takes one spin's atoms to the other's, which makes the two spins' bands the same at every k-point. None of the orders that were searched is one.", "The remaining notes are on the crystal's structure and ground state.", "Beside the open 4f shell of trivalent Ce, the gap in r²SCAN+rVV10 usually opens at the 4f levels, and one of this size was typically a third of HSE06's in our tests."]}}